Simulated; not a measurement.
{"property": "capture of carriers at a defect's level", "host": "hafnon, HfSiO₄", "formula": "HfSiO4", "space_group": "I4_1/amd", "defect": "Ni on a site of Hf", "symbol": "Ni_Hf", "level": "(+1/0)", "series": ["Capture at the levels of Ni_Hf in hafnon, HfSiO₄", "Capture at the (+1/0) level of Ni_Hf in hafnon, HfSiO₄, alone and with a neighbouring defect", "Capture at the (+1/0) level of defects on a site of Hf in hafnon, HfSiO₄", "Capture at the (+1/0) level of Ni on a cation's site, in several hosts"], "method": "Every value is calculated by DFT, and not measured, in our plane-wave PAW DFT code. Each is under its method's name: the screened hybrid HSE06; DD-r²SCAN, which is r²SCAN with a share of 1/ε∞ = 0.269 of unscreened exact exchange; the middle-range hybrid HISS; or plain r²SCAN, whose gap is too narrow. The cell has 180 sites, on r²SCAN's lattice, with one mean-value k-point and smooth cutoffs centred on 510 eV (HSE06 and HISS) and 540 eV (DD-r²SCAN and r²SCAN). Each charge's start came from a search of many sites, shapes and spins in r²SCAN and HSE06. HSE06 relaxed those starts. To find two states that a downhill path joins, one charge's structure is then given the other charge and relaxed. Each method relaxed both states at those spins, and followed each along the line through the minima, with closed shells kept unpolarised. Lower electronic states were searched for at both minima's structures, and not at the other points. The points take a looser SCF tolerance than the default, which moved a test's energy by under 0.2 meV. Where the carrier leaves its orbital on the defect, the difference of the two curves is extended as a straight line. Levels have Kumagai and Oba's correction (Phys. Rev. B 89, 195205), and count from that method's own band edges. The ions beyond the cell are added, as a second vibration that a point charge displaces, to the relaxation energies, Huang–Rhys factors, light, barriers and cross-sections. Cross-sections follow Alkauskas, Yan and Van de Walle (Phys. Rev. B 90, 075202), on each method's anharmonic curves. All take HSE06's electron–phonon coupling with the bands within 26 meV of the edge, uncorrected for the cell's charge, and a point charge's Sommerfeld factor at HSE06's harmonic mean mass. That analysis is by our own code. There is no spin–orbit coupling, dispersion term, vibrational entropy or narrowing of the gap by vibrations.", "lab_check": {"result": "This kind missed most of the marks that were set before it was compared with measurements. Only its levels passed. The figures are HSE06's, mostly for Si, Ge and GaN, and no gate oxide or silicon nitride was checked.", "levels": "Passed in HSE06 and DD-r²SCAN, and missed in the other two. 55 of 57 were found, and missed by 0.13 eV on average (10% of the gap), and by up to 0.67. DD-r²SCAN's missed by 0.13, HISS's by 0.18 and r²SCAN's by 0.28. Differences within a host missed by 0.14 eV, which is 90% of their mean size, though those over 0.2 eV had the right sign in 93% of pairs. The only three in oxides (Ga₂O₃ and ZnO) were all about 0.4 eV too shallow (34 to 71% of their depth). HSE06's gaps of GaN and AlN are 8% too narrow, and the other hybrids' 5 to 16% too wide. Oxides' gaps may be further off.", "relaxation_energies": "Missed. 20 were too large by 0.17 eV on average (53% of the measured mean), as an offset and not a factor, and the other hybrids' were larger still. In GaN about 0.07 eV of that comes from how the measured ones are defined. Changes within a host were good to 28%, and those over 0.1 eV had the right sign in 96% of pairs. Ten phonon energies were 37% too low, largely as they leave out the ions beyond the cell.", "light": "Missed. All 16 energies were too low, by 0.45 eV on average (17%; DD-r²SCAN's missed by 12% and HISS's by 11%) and by up to 1.3 in ZnO, though changes over 0.2 eV within a host all had the right sign. Ten widths in GaN were within 11% on average, but their order was unreliable.", "cross_sections": "Missed badly. 30 of 44 got a value. The 16 that release under three times their relaxation energy were off by a median factor of 10, and by up to 10⁵. The other 14 were off by a median factor of about 6,000, and by up to 10¹⁰ or more, nearly all too low, as were all 7 at attractive centres.", "barriers": "Missed. The cross-sections' own had a value for only 11, which missed by 0.02 eV on average, or as much as their size. Of the 16 classical barriers on the curves, 8 were under 0.1 eV, and the rest were 0.12 to 2.3 eV. So a high barrier or a small cross-section here doesn't show that the real capture is slow."}, "known_error": "A random sample, of 69 levels of 25 defects, was repeated in HSE06 in a cell about twice as large, at one k-point. In gaps over 2 eV the levels moved by 0.3% of the gap on average, the relaxation energies by 1.5% of their mean and the barriers by 5% of theirs. In narrower gaps those were 1.3%, 7% and 27%, the last mostly in a few cases. Cross-sections typically moved under twofold, but at worst by over 10⁵ (in Ge). By the later, fuller set of those repeats, about one in nine distances between the minima, and one in seven Huang–Rhys factors, moved by 10% or more. Searching 26 crossings in all coordinates changed their barriers by about 20% of their mean, and lowered 5 by over 0.1 eV. In a small cell, VASP's HSE06 repeated 172 sums of the two relaxation energies to 0.3% of their mean in the wider gaps, and to 0.5% in the narrower. In one more it ended in another electronic state, and was 55% higher. A barrier that rests on an extended curve is rough. Searching 47 defects again, with three times the random moves, found a state that was over 0.1 eV lower at 5 of their 154 stable charges (3%), all in oxides.", "definitions": "Q is the mass-weighted distance along the straight line from the higher charge's minimum (x = 0) to the lower's (x = 1). A charge's relaxation energy is its energy at the other's structure above its own minimum. Its phonon energy is from the cell's curvature along Q about that minimum, and its Huang–Rhys factor counts the phonons in its relaxation. A barrier on the curves is the least classical energy at which the two states meet, with the carrier at its band's edge. Tunnelling or a crossing off the line can make a real activation energy far lower, and a repulsive centre's field adds to it. Marcus's is (released − λ)²/4λ, for the mean relaxation energy λ, where the two are within twofold. A capture is inverted if it releases more than the final charge's relaxation energy. Light's energies are vertical ones, between the level and that band's edge. They're given where they lie in the gap and both charges keep the carrier on the defect, and don't show that it glows. A width is at half height, for a Gaussian. It takes one vibration along the line for all those in the cell, and so is narrower than they would give wherever soft and stiff ones both take part. A cross-section is for direct capture by many phonons alone, into one final structure, and is the coefficient over √(3kT/m), with the density-of-states mass. It leaves out capture through excited or hydrogen-like states, other vibrations, Auger capture and light, so a real one can be far larger. The carrier is taken to be in its band, though many oxides trap holes by themselves. A host's atom between the sites, with an empty site beside it, has sometimes just swung aside by about 1 Å, with its bonds whole. A small v is a vacancy.", "notes_with_values_in_HSE06_unless_they_name_another_method": ["Some of these results are doubtful; see the notes after them."], "band_gap_eV": {"HSE06": 7.24, "DD-r²SCAN": 8.59, "HISS": 8.21, "r²SCAN": 5.99}, "level_above_valence_band_eV": {"HSE06": 0.97, "DD-r²SCAN": 1.39, "HISS": 1.17, "r²SCAN": 0.61}, "distance_between_the_minima_u½Å": {"HSE06": 1.8, "DD-r²SCAN": 1.89, "HISS": 1.87, "r²SCAN": 1.66}, "longest_move_of_an_atom_Å": {"HSE06": 0.12, "DD-r²SCAN": 0.12, "HISS": 0.12, "r²SCAN": 0.1}, "part_of_each_relaxation_energy_from_ions_beyond_the_cell_eV": 0.31, "states": [{"charge": 1, "net_spin_μB": 3, "structure_in_HSE06": "One Ni lies 0.48 Å from an 8-fold site of Hf, with 6 O at 1.92 to 2.27 Å. Of the host's other atoms, these have drawn together: O–O from 2.83 to 1.45 Å.", "relaxation_is_a_rough_one_from_an_extended_curve_in": "r²SCAN", "relaxation_energy_eV": {"HSE06": 0.9, "DD-r²SCAN": 0.98, "HISS": 0.99, "r²SCAN": 0.71}, "phonon_energy_meV": {"HSE06": 40, "DD-r²SCAN": 41, "HISS": 42, "r²SCAN": 37}, "Huang_Rhys_factor": {"HSE06": 18.0, "DD-r²SCAN": 20.0, "HISS": 20.0, "r²SCAN": 14.0}}, {"charge": 0, "net_spin_μB": 2, "structure_in_HSE06": "One Ni lies 0.41 Å from an 8-fold site of Hf, with 6 O at 2.01 to 2.21 Å. Of the host's other atoms, these have drawn together: O–O from 2.83 to 1.45 Å.", "relaxation_energy_eV": {"HSE06": 0.94, "DD-r²SCAN": 1.03, "HISS": 1.04, "r²SCAN": 0.79}, "phonon_energy_meV": {"HSE06": 40, "DD-r²SCAN": 41, "HISS": 42, "r²SCAN": 39}, "Huang_Rhys_factor": {"HSE06": 19.0, "DD-r²SCAN": 21.0, "HISS": 21.0, "r²SCAN": 16.0}}], "electron_capture": {"reaction": "Ni_Hf(+1) + e⁻ → Ni_Hf(0)", "centre": "attractive", "energy_released_eV": {"HSE06": 6.28, "DD-r²SCAN": 7.19, "HISS": 7.03, "r²SCAN": 5.38}, "barrier_on_the_curves_eV": {"HSE06": "over 2.5", "DD-r²SCAN": "over 2.5", "HISS": "over 2.5", "r²SCAN": "over 2.5"}, "Marcus's_barrier_eV": {"HSE06": "over 2.5", "DD-r²SCAN": "over 2.5", "HISS": "over 2.5", "r²SCAN": "over 2.5"}, "emitted_light_eV": {"HSE06": 5.34, "DD-r²SCAN": 6.17, "HISS": 6.0, "r²SCAN": 4.59}, "its_width_at_0_K_eV": {"HSE06": 0.55, "DD-r²SCAN": 0.57, "HISS": 0.58, "r²SCAN": 0.52}, "absorbed_light_that_frees_the_carrier_eV": {"HSE06": 7.17, "DD-r²SCAN": 8.17, "HISS": 8.03}, "doubts_on_the_cross_section": "In HSE06 the capture releases over three times its relaxation energy, where one vibration gives far too little, and other routes usually take over. An attractive centre often captures much faster through its hydrogen-like states.", "direct_multiphonon_cross_section_at_300_K_cm²": {"HSE06": "under 1e-24", "DD-r²SCAN": "under 1e-24", "HISS": "under 1e-24", "r²SCAN": "under 1e-24"}, "in_HSE06": {"coupling_eV_per_u½Å": 0.0039, "coupling_taken_at": "Ni_Hf(0)", "Sommerfeld_factor_at_300_K": 23.0}}, "hole_capture": {"reaction": "Ni_Hf(0) + h⁺ → Ni_Hf(+1)", "centre": "neutral", "energy_released_eV": {"HSE06": 0.97, "DD-r²SCAN": 1.39, "HISS": 1.17, "r²SCAN": 0.61}, "barrier_rests_on_an_extended_curve_in": "r²SCAN", "barrier_on_the_curves_eV": {"HSE06": 0.0, "DD-r²SCAN": 0.05, "HISS": 0.01, "r²SCAN": 0.0}, "Marcus's_barrier_eV": {"HSE06": 0.0, "DD-r²SCAN": 0.04, "HISS": 0.01, "r²SCAN": 0.01}, "emitted_light_eV": {"HSE06": 0.07, "DD-r²SCAN": 0.41, "HISS": 0.18}, "absorbed_light_that_frees_the_carrier_eV": {"HSE06": 1.9, "DD-r²SCAN": 2.42, "HISS": 2.21, "r²SCAN": 1.41}, "direct_multiphonon_cross_section_at_300_K_cm²": {"HSE06": 4.2e-16, "DD-r²SCAN": 1.6e-16, "HISS": 3.7e-16, "r²SCAN": 3.4e-16}, "its_range_among_the_hybrids_in_decades": 0.4, "in_HSE06": {"coupling_eV_per_u½Å": 0.0052, "coupling_taken_at": "Ni_Hf(+1)", "Sommerfeld_factor_at_300_K": 1.0, "coefficient_at_300_K_cm³_per_s": 2.6e-09, "cross_section_cm²": {"150 K": 6.2e-16, "450 K": 3.1e-16}, "its_activation_energy_near_300_K_eV": -0.02}}, "agreement_between_methods": {"the_level_lies": {"in the gap's lower half": "HSE06, DD-r²SCAN, HISS and r²SCAN"}, "the_lower_barrier_on_the_curves_is": {"the hole's": "HSE06, DD-r²SCAN, HISS and r²SCAN"}, "the_electron's_capture_is": {"inverted": "HSE06, DD-r²SCAN, HISS and r²SCAN"}, "the_hole's_capture_is": {"inverted": "HSE06, DD-r²SCAN and HISS", "not inverted": "r²SCAN"}, "range_of_λ_among_the_hybrids_as_percent_of_its_mean": 10}, "atoms_in_HSE06": {"orbital_that_takes_the_carrier": "By Löwdin's projections at x = 0.5 and one k-point, which can make like atoms differ, it has 77% on Ni1 (mostly d), 6% on O3 (mostly p) and 5% on O2 (mostly p), and 0% on the half of the atoms that is furthest from the defect.", "bonds_and_near_distances_that_change_most_Å_from_+1_to_0": ["Hf2–O3 2.343 → 2.212", "O3–Ni1 1.938 → 2.050", "O2–Ni1 1.934 → 2.036", "Hf3–O4 2.280 → 2.179", "O1–Ni1 1.920 → 2.012", "O2–Hf1 2.296 → 2.213"], "columns": "atom | place at x = 0, in Å from the defect's middle | move to x = 1, in Å | moments at x = 0 and 1, in μB | Bader charges likewise", "nearest_atoms": ["Ni1 | 0.00 0.00 0.00 | 0.01 0.07 -0.05 | 2.17 1.76 | 1.74 1.42", "O1 | 0.04 -1.00 1.64 | -0.01 -0.01 0.01 | 0.16 0.05 | -1.44 -1.52", "O2 | 0.05 -1.77 -0.79 | 0.00 -0.06 -0.01 | 0.13 0.03 | -1.46 -1.53", "O3 | -1.93 0.22 0.01 | -0.11 0.01 -0.04 | 0.16 0.03 | -1.44 -1.53", "O4 | 2.03 0.19 -0.03 | 0.10 0.01 -0.03 | 0.11 0.03 | -1.47 -1.52", "O5 | 0.04 1.46 1.47 | 0.00 0.05 0.06 | 0.10 0.04 | -1.49 -1.53", "O6 | 0.42 1.69 -1.46 | 0.01 0.02 -0.01 | 0.02 0.02 | -0.83 -0.83", "Si1 | 0.04 0.29 2.62 | 0.00 -0.01 -0.02 | 0.01 0.01 | 3.31 3.31", "O7 | 1.10 0.81 -2.39 | 0.01 0.01 -0.01 | 0.00 0.00 | -0.85 -0.85", "Hf1 | 0.03 -3.08 1.10 | 0.00 0.06 -0.03 | 0.00 0.00 | 2.85 2.85", "Hf2 | -3.26 0.23 -1.92 | 0.01 0.00 0.04 | 0.00 0.00 | 2.85 2.85", "Hf3 | 3.36 0.28 -1.88 | 0.00 0.00 0.03 | 0.00 0.00 | 2.84 2.84", "O8 | -4.39 0.25 0.01 | -0.08 0.00 0.02 | 0.01 0.00 | -1.54 -1.54"]}, "curves_in_HSE06": {"columns": "x | Q in u½Å | the cell's energy in eV above its own minimum, of Ni_Hf(+1) | of Ni_Hf(0). Brackets mark a point that the curve leaves out, as one charge's electrons are changing their state there or before it, and a dash one that wasn't obtained.", "points": ["-1.95 | -3.51 | 2.615 | 5.807", "-1.46 | -2.62 | 1.412 | 3.953", "-0.97 | -1.75 | 0.610 | 2.508", "-0.48 | -0.86 | 0.146 | 1.399", "0.00 | 0.00 | 0.000 | 0.632", "0.25 | 0.45 | 0.038 | 0.354", "0.50 | 0.90 | 0.151 | 0.157", "0.75 | 1.35 | 0.336 | 0.039", "1.00 | 1.80 | 0.591 | 0.000", "1.47 | 2.65 | 1.252 | 0.140", "1.98 | 3.56 | (1.666) | 0.602", "2.49 | 4.48 | – | 1.405", "3.02 | 5.43 | – | 2.609"]}, "repeats": {"HSE06_in_96_sites_at_one_k_point": {"level_above_valence_band_eV": 0.95, "distance_u½Å": 1.61, "relaxation_energies_eV": [0.89, 0.93], "barriers_eV": {"electron": "over 2.5", "hole": 0.0}, "sum_of_that_cell's_own_two_relaxation_energies_at_those_structures_eV": {"HSE06 in our DFT code": 1.065, "HSE06 in VASP 6.6.1, at 600 eV": 1.065}}}, "host_crystal": {"primitive_cell_Å": ["3.2906 3.2906 2.9854", "-3.2906 -3.2906 2.9854", "3.2906 -3.2906 -2.9854"], "supercell_matrix": [[3, 1, 1], [-1, 0, 2], [-2, -3, -2]], "nearest_image_Å": 13.7, "means_over_directions_in_r²SCAN": {"optical_permittivity": 3.72, "static_permittivity": 11.6, "mean_longitudinal_optical_phonon_meV": 95}, "masses_of_one_band_and_valley_in_HSE06": {"electron": {"density_of_states": 6.1, "harmonic_mean": 2.6}, "hole": {"density_of_states": 3.6, "harmonic_mean": 2.3}}}, "notes_on_the_results": {"notes_with_values_in_HSE06_unless_they_name_another_method": ["In r²SCAN the search's lowest Ni_Hf(+1) had a net spin of 1 μB, but that method's values here are at HSE06's spin."]}, "run_times": ["HSE06 relaxation and search for lower electronic states in our DFT code, 3 runs (180 atoms): 46 to 64 s each on one H100.", "HSE06 in our DFT code: both charges' relaxations, the points of both curves, and the searches for lower electronic states, 2 runs (96 to 180 atoms): 170 to 407 s each on one H100.", "HSE06 relaxation of the perfect supercell, and band edges in the primitive cell, in our DFT code (180 atoms): 23 s on one H200.", "HSE06 electron–phonon couplings with the band edges in our DFT code (180 atoms): 357 s on one H100.", "DD-r²SCAN in our DFT code: both charges' relaxations, the points of both curves, and the searches for lower electronic states (180 atoms): 637 s on one H100.", "DD-r²SCAN relaxation of the perfect supercell, and band edges in the primitive cell, in our DFT code (180 atoms): 21 s on one H200.", "HISS in our DFT code: both charges' relaxations, the points of both curves, and the searches for lower electronic states (180 atoms): 566 s on one H100.", "HISS relaxation of the perfect supercell, and band edges in the primitive cell, in our DFT code (180 atoms): 57 s on one H200.", "r²SCAN in our DFT code: both charges' relaxations, the points of both curves, and the searches for lower electronic states (180 atoms): 1,884 s on 32 vCPUs (AMD EPYC 9755).", "r²SCAN relaxation of the perfect supercell, and band edges in the primitive cell, in our DFT code (180 atoms): 29 s on 32 vCPUs (AMD EPYC).", "HSE06 relaxation of the perfect supercell, and band edges in the primitive cell, in our DFT code (96 atoms): 12 s on one H100."]}